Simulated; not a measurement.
{"molecule": "NiCl2(NMe3)", "what": "How dichloro(trimethylamine)nickel ionises, takes up an electron and breaks into ions, in the gas", "formula": "C3H9Cl2NNi", "ligands": {"NMe3": "trimethylamine"}, "about": "Each species is calculated as one molecule in vacuum, in its lowest form found. Molecules are chosen to fill series, and some have never been made.", "series": ["The ions of MCl2(NMe3), in the gas", "The ions of NiCl2L (L neutral), in the gas", "Ions by the loss of Cl from MCl2(NMe3), in the gas", "Ions by the loss of Cl from NiCl2L (L neutral), in the gas", "Ions by the loss of NMe3 from MCl2(NMe3), in the gas", "Ions by the loss of L from NiCl2L (L neutral), in the gas"], "method": {"program": "PySCF 2.15.1, with density fitting. Our own code converges most of its orbitals, by direct minimisation, moves the atoms, and does some of its sums in a faster order.", "structures": "Relaxed in ωB97X-D3(BJ) and def2-TZVP (def2-SVP on C and H past 12 atoms), with core potentials beyond Kr, and with diffuse s and p functions for an anion. Differences of its forces gave the harmonic vibrations. Hirshfeld's charges and spins rest on spherical, spin-restricted Hartree–Fock atoms in their ground configurations, with fractional fillings.", "search": "A neutral's shapes, conformers and spins were searched with the learned potential OrbMol-v2, and then with DFT. Each ion was relaxed in its likely spins, first in def2-SVP, from the neutral's structure, from forms that the potential proposed and, with up to 8 atoms, from stretched and bent ones. It's the lowest form that any start reached, even if its bonds changed. Other isomers weren't searched for, and may lie lower.", "energies": "Differences of single points on those structures, with all electrons and scalar relativity (X2C), in x2c-TZVPPall with diffuse s, p and d functions (on H, x2c-TZVPall with a diffuse s). Each electronic state is the lowest found in ωB97X-D3(BJ), and the other methods start from it. Open shells are unrestricted, and so is a singlet where that was found to lower it. The main method is ωB97M-V, whose VV10 term is added after convergence, and B2GP-PLYP is a double hybrid. Each species has the spin that is lowest in ωB97M-V, unless all three other functionals put another lower. PBE0, and r²SCAN more so, tend to spread a hole or an extra electron too widely, which makes such ions too stable. An anion counts only if it holds its electron, in ωB97M-V and at its own structure, since the energy of one that doesn't depends on the basis.", "shared_terms": "Every method's value includes the same spin–orbit shift, from two-component X2C with Boettger's screening, in a split-valence basis, with 30% exact and 70% non-collinear Slater exchange, whose spin part is scaled where a transition metal's spin would otherwise change. In tests that scaling itself lowered a state by up to 0.14 eV (2% of an ionisation energy), and which states had it isn't recorded. The shift can also miss much of a degenerate level's lowering, which matters most in small radicals of heavy metals. Adiabatic values and thresholds are for 0 K, with the same unscaled zero-point energies. Vertical ones have none. An affinity is positive where the anion lies below the neutral.", "neutrals_whose_search_was_refined_in_PBE0-D3(BJ)_in_dft": ["NiCl2(NMe3)", "NiCl2", "NMe3"]}, "checks_against_measurements": ["On 24 measured vertical ionisation energies of transition metals' compounds (d⁰ and d¹⁰ halides and oxides, metallocenes and two carbonyls), ωB97M-V is off by a mean of 0.22 eV (2.3%), which passes the limit of 5% that was set beforehand, as do its trends. It had no case like this one, so this counts as unchecked.", "On 23 measured adiabatic ionisation energies of transition metals' compounds (small oxides, carbonyls, Cp compounds and three monofluorides), ωB97M-V is off by a mean of 0.22 eV (2.9%), which passes the limit of 5% that was set beforehand, as do its trends. It had no case like this one, so this counts as unchecked.", "On 36 measured adiabatic electron affinities of transition metals' compounds (mostly oxides and carbonyls, with only two halides), ωB97M-V is off by a mean of 0.20 eV (9.8%), which passes the limit of 12% that was set beforehand, as do its trends. It had no case like this one, so this counts as unchecked.", "On 14 measured vertical detachment energies (two thirds of them of metal halides' closed-shell anions), ωB97M-V is off by a mean of 0.13 eV (2.7%), but that is too few to judge. It gave no value for 1 more. Its mean signed error is -2.0%, and its largest is 0.22 eV. Its differences between related molecules are 17% off, and 5 of the 5 that are clearly not zero have the right sign. The other methods' mean errors are PBE0-D3(BJ) 11.1% on 14, r²SCAN-D4 15.0% on 14, B2GP-PLYP-D3(BJ) 5.4% on 14, CCSD(T) 1.2% on 14.", "On 16 measured thresholds of dissociative ionisation (of halomethanes, three hydrides and three carbonyls), ωB97M-V is off by a mean of 0.25 eV (2.1%), which passes the limit of 3% that was set beforehand, as do its trends. It had no case like this one, so this counts as unchecked.", "Vertical affinities and the other thresholds have no check of their own."], "check_of_the_search": "120 of these molecules, of up to 25 atoms, were drawn at random and calculated again from other starts, with twice the search. Of 63 main-group ones, 59 kept their ionisation energies and adiabatic affinity within 0.05 eV (about 0.5% of an ionisation energy), and in 1 a value changed by over 0.2 eV or only one search found the ion. Of 57 with a transition metal, 54 kept their ionisation energies and adiabatic affinity within 0.05 eV (about 0.5% of an ionisation energy), and in none a value changed by over 0.2 eV or only one search found the ion.", "check_in_a_second_code": "Psi4 1.11 repeated ωB97M-V's single points for 56 small molecules drawn at random, from its own first guess and with no search for the electronic state. Of 99 adiabatic ionisation energies and affinities, 88 agree within 0.02 eV (about 0.2% of an ionisation energy, or 1% of an affinity), and 9 differ by over 0.1 eV. In 8 of those Psi4's total energies are the higher, as they would be if it stopped in a higher state. The median difference is 0.3 meV. ", "doubts": ["Some of these results are doubtful; see the notes after them."], "ionisation": {"vertical_ionisation_energy": {"eV": {"ωB97M-V": 9.81, "PBE0-D3(BJ)": 9.45, "r²SCAN-D4": 8.93, "B2GP-PLYP-D3(BJ)": 9.9}, "agreement": "They agree on its sign, and span 0.97 eV (10% of ωB97M-V's).", "of_which_eV": {"spin–orbit": -0.02}}, "adiabatic_ionisation_energy": {"the_ion_is": "loosely held pieces", "eV": {"ωB97M-V": 8.81, "PBE0-D3(BJ)": 8.64, "r²SCAN-D4": 8.56, "B2GP-PLYP-D3(BJ)": 8.88}, "agreement": "They agree on its sign, and span 0.32 eV (4% of ωB97M-V's).", "of_which_eV": {"zero-point": -0.12, "spin–orbit": -0.01}}, "the_ion's_relaxation_from_the_neutral's_structure_in_ωB97M-V_eV": -0.89, "the_orbital_that_is_emptied_in_ωB97M-V": {"percent_on": {"Cl 3p": 35, "N 2p": 31, "Ni 3d": 19, "H 1s": 8}, "rms_radius_Å": 2.1, "without_that_electron_it_is_a": "doublet"}, "notes": ["NiCl2(NMe3)⁺ has 1 stretched or broken Ni–N bond (5.39 Å). Without the long bond, its pieces are NiCl2 (Hirshfeld charge +0.08) and C3H9N (Hirshfeld charge +0.92).", "A spectrum is unlikely to show the adiabatic value, since that form is so unlike the neutral, and a barrier may lie between them.", "In the search's def2-SVP, the lowest form with the neutral's bonds is a doublet 0.3 eV higher, which may not be a minimum."]}, "attachment": {"vertical_electron_affinity": {"eV": {"ωB97M-V": 1.74, "PBE0-D3(BJ)": 1.65, "r²SCAN-D4": 1.62, "B2GP-PLYP-D3(BJ)": 2.22}, "agreement": "They agree on its sign, and span 0.60 eV (34% of ωB97M-V's).", "of_which_eV": {"spin–orbit": -0.01}}, "adiabatic_electron_affinity": {"eV": {"ωB97M-V": 1.95, "PBE0-D3(BJ)": 1.83, "r²SCAN-D4": 1.73, "B2GP-PLYP-D3(BJ)": 2.37}, "agreement": "They agree on its sign, and span 0.64 eV (33% of ωB97M-V's).", "of_which_eV": {"zero-point": 0.04, "spin–orbit": 0.0}}, "anion's_vertical_detachment_energy": {"eV": {"ωB97M-V": 2.09, "PBE0-D3(BJ)": 1.98, "r²SCAN-D4": 1.92, "B2GP-PLYP-D3(BJ)": 2.52}, "agreement": "They agree on its sign, and span 0.60 eV (29% of ωB97M-V's).", "of_which_eV": {"spin–orbit": -0.01}}, "the_ion's_relaxation_from_the_neutral's_structure_in_ωB97M-V_eV": -0.17, "the_extra_electron's_orbital_in_the_relaxed_anion_in_ωB97M-V": {"percent_on": {"Ni 3d": 91, "Cl 3p": 8}, "rms_radius_Å": 1.1, "without_that_electron_it_is_a": "triplet"}}, "breaking": {"a_threshold_is": "The least energy that an electron has to bring, for two parts at rest in their lowest forms. An ion can appear later than that, since no barrier or rate of breaking is calculated, and attachment happens only at the molecule's resonances, which aren't calculated either. A negative threshold means that the step gives out energy. To break a bond into neutrals or an ion pair, an electron usually has to excite the molecule first, which can take several eV more than the energy given. Only the breaks that are listed were calculated, and another, such as one within a ligand or the loss of H2 or HX, may need less.", "breaks": [{"parts": [{"species": "NiCl(NMe3)", "name": "chloro(trimethylamine)nickel", "spins": {"NiCl(NMe3)": "doublet", "NiCl(NMe3)⁺": "triplet"}, "in_ωB97M-V_eV": {"adiabatic ionisation energy": 7.47}, "notes": ["The lowest form found of NiCl(NMe3)⁻ doesn't hold its electron in ωB97M-V."]}, {"species": "Cl", "name": "chlorine atom", "spins": {"Cl": "doublet", "Cl⁺": "triplet", "Cl⁻": "singlet"}, "in_ωB97M-V_eV": {"adiabatic ionisation energy": 12.99, "adiabatic electron affinity": 3.59}}], "thresholds": [{"bond dissociation energy at 0 K": "NiCl2(NMe3) → NiCl(NMe3) + Cl", "eV": {"ωB97M-V": 3.37, "PBE0-D3(BJ)": 3.48, "r²SCAN-D4": 3.69, "B2GP-PLYP-D3(BJ)": 2.89}, "agreement": "They agree on its sign, and span 0.80 eV (24% of ωB97M-V's).", "of_which_eV": {"zero-point": -0.06, "spin–orbit": -0.06}}, {"dissociative ionisation": "e⁻ + NiCl2(NMe3) → NiCl(NMe3)⁺ + Cl + 2 e⁻", "eV": {"ωB97M-V": 10.84, "PBE0-D3(BJ)": 10.75, "r²SCAN-D4": 10.83, "B2GP-PLYP-D3(BJ)": 10.75}, "agreement": "They agree on its sign, and span 0.09 eV (1% of ωB97M-V's).", "of_which_eV": {"zero-point": -0.05, "spin–orbit": -0.05}, "dissociation_energy_of_NiCl2(NMe3)⁺_into_these_in_ωB97M-V_eV": 2.03}, {"dissociative ionisation": "e⁻ + NiCl2(NMe3) → NiCl(NMe3) + Cl⁺ + 2 e⁻", "eV": {"ωB97M-V": 16.35, "PBE0-D3(BJ)": 16.46, "r²SCAN-D4": 16.72, "B2GP-PLYP-D3(BJ)": 15.78}, "agreement": "They agree on its sign, and span 0.94 eV (6% of ωB97M-V's).", "of_which_eV": {"zero-point": -0.06, "spin–orbit": -0.03}, "dissociation_energy_of_NiCl2(NMe3)⁺_into_these_in_ωB97M-V_eV": 7.54}, {"dissociative attachment": "e⁻ + NiCl2(NMe3) → NiCl(NMe3) + Cl⁻", "eV": {"ωB97M-V": -0.22, "PBE0-D3(BJ)": -0.04, "r²SCAN-D4": 0.12, "B2GP-PLYP-D3(BJ)": -0.62}, "agreement": "They disagree on its sign, and span 0.74 eV (336% of ωB97M-V's).", "of_which_eV": {"zero-point": -0.06, "spin–orbit": -0.02}, "dissociation_energy_of_NiCl2(NMe3)⁻_into_these_in_ωB97M-V_eV": 1.73}, {"ion pair": "e⁻ + NiCl2(NMe3) → NiCl(NMe3)⁺ + Cl⁻ + e⁻", "eV": {"ωB97M-V": 7.25, "PBE0-D3(BJ)": 7.23, "r²SCAN-D4": 7.26, "B2GP-PLYP-D3(BJ)": 7.24}, "agreement": "They agree on its sign, and span 0.03 eV (0% of ωB97M-V's).", "of_which_eV": {"zero-point": -0.05, "spin–orbit": -0.01}}]}, {"parts": [{"species": "NiCl2", "name": "nickel dichloride", "spins": {"NiCl2": "triplet", "NiCl2⁺": "doublet", "NiCl2⁻": "doublet"}, "in_ωB97M-V_eV": {"adiabatic ionisation energy": 11.39, "adiabatic electron affinity": 2.96}}, {"species": "NMe3", "name": "trimethylamine", "spins": {"NMe3": "singlet", "NMe3⁺": "doublet"}, "in_ωB97M-V_eV": {"adiabatic ionisation energy": 7.72}, "notes": ["No form of NMe3⁻ was found that holds its electron and lies less than 1 eV above NMe3, in ωB97X-D3(BJ) and without zero-point energy."]}], "thresholds": [{"bond dissociation energy at 0 K": "NiCl2(NMe3) → NiCl2 + NMe3", "eV": {"ωB97M-V": 1.38, "PBE0-D3(BJ)": 1.36, "r²SCAN-D4": 1.36, "B2GP-PLYP-D3(BJ)": 1.49}, "agreement": "They agree on its sign, and span 0.13 eV (9% of ωB97M-V's).", "of_which_eV": {"zero-point": -0.09, "spin–orbit": -0.01}}, {"dissociative ionisation": "e⁻ + NiCl2(NMe3) → NiCl2⁺ + NMe3 + 2 e⁻", "eV": {"ωB97M-V": 12.77, "PBE0-D3(BJ)": 12.62, "r²SCAN-D4": 12.71, "B2GP-PLYP-D3(BJ)": 12.92}, "agreement": "They agree on its sign, and span 0.30 eV (2% of ωB97M-V's).", "of_which_eV": {"zero-point": -0.1, "spin–orbit": -0.01}, "dissociation_energy_of_NiCl2(NMe3)⁺_into_these_in_ωB97M-V_eV": 3.96}, {"dissociative ionisation": "e⁻ + NiCl2(NMe3) → NiCl2 + NMe3⁺ + 2 e⁻", "eV": {"ωB97M-V": 9.11, "PBE0-D3(BJ)": 8.92, "r²SCAN-D4": 8.83, "B2GP-PLYP-D3(BJ)": 9.19}, "agreement": "They agree on its sign, and span 0.36 eV (4% of ωB97M-V's).", "of_which_eV": {"zero-point": -0.14, "spin–orbit": -0.01}, "dissociation_energy_of_NiCl2(NMe3)⁺_into_these_in_ωB97M-V_eV": 0.3}, {"dissociative attachment": "e⁻ + NiCl2(NMe3) → NiCl2⁻ + NMe3", "eV": {"ωB97M-V": -1.57, "PBE0-D3(BJ)": -1.47, "r²SCAN-D4": -1.27, "B2GP-PLYP-D3(BJ)": -1.95}, "agreement": "They agree on its sign, and span 0.68 eV (43% of ωB97M-V's).", "of_which_eV": {"zero-point": -0.1, "spin–orbit": -0.03}, "dissociation_energy_of_NiCl2(NMe3)⁻_into_these_in_ωB97M-V_eV": 0.38}, {"ion pair": "e⁻ + NiCl2(NMe3) → NiCl2⁻ + NMe3⁺ + e⁻", "eV": {"ωB97M-V": 6.15, "PBE0-D3(BJ)": 6.09, "r²SCAN-D4": 6.19, "B2GP-PLYP-D3(BJ)": 5.75}, "agreement": "They agree on its sign, and span 0.44 eV (7% of ωB97M-V's).", "of_which_eV": {"zero-point": -0.15, "spin–orbit": -0.03}}]}], "notes": ["In ωB97M-V the lowest dissociative ionisation here is e⁻ + NiCl2(NMe3) → NiCl2 + NMe3⁺ + 2 e⁻, at 9.11 eV. It's the lowest in the other methods too.", "In ωB97M-V the lowest dissociative attachment here is e⁻ + NiCl2(NMe3) → NiCl2⁻ + NMe3, at -1.57 eV. It's the lowest in the other methods too."]}, "structures": [{"species": "NiCl2(NMe3)", "spin": "triplet", "⟨S²⟩_in_ωB97M-V": 2.01, "spins_relaxed": ["singlet", "triplet"], "electronic_energies_of_other_low_spins_over_this_one_eV": {"singlet": {"ωB97M-V": 0.49, "PBE0-D3(BJ)": 0.45, "r²SCAN-D4": 0.44, "B2GP-PLYP-D3(BJ)": 0.61, "note": "This is a mixture of spins (⟨S²⟩ is 0.81 in ωB97M-V), so the pure singlet's gap may differ much. It's probably about twice as large."}}, "in_ωB97X-D3(BJ)": {"parts": [{"part": "Ni", "count": 1, "Hirshfeld_charge_e": 0.33, "Hirshfeld_spin": 1.67}, {"part": "Cl", "count": 2, "distances_Å": {"Ni–Cl": 2.143}, "Hirshfeld_charge_e": -0.31, "Hirshfeld_spin": 0.12}, {"part": "NMe3", "count": 1, "distances_Å": {"Ni–N": 2.043}, "Hirshfeld_charge_e": 0.29, "Hirshfeld_spin": 0.1}], "angles_degrees": {"Cl–Ni–Cl": [145], "Cl–Ni–N": [104, 105]}, "zero_point_energy_eV": 3.45, "atoms_Å": "Ni 0.000 0.000 0.000; Cl -0.948 -1.922 0.028; Cl -0.025 1.962 -0.863; C 2.704 0.798 0.759; N 1.981 -0.402 0.294; C 2.166 -1.504 1.258; C 2.470 -0.806 -1.040; H 2.563 1.613 0.039; H 2.301 1.115 1.731; H 3.780 0.575 0.871; H 1.757 -1.210 2.235; H 1.627 -2.392 0.907; H 3.240 -1.735 1.372; H 1.909 -1.687 -1.378; H 2.308 0.018 -1.748; H 3.547 -1.050 -0.999"}}, {"species": "NiCl2(NMe3)⁺", "spin": "quartet", "⟨S²⟩_in_ωB97M-V": 3.76, "spins_relaxed": ["doublet", "quartet"], "electronic_energies_of_other_low_spins_over_this_one_eV": {"doublet": {"ωB97M-V": 0.64, "PBE0-D3(BJ)": 0.59, "r²SCAN-D4": 0.58, "B2GP-PLYP-D3(BJ)": 0.57, "note": "This is a mixture of spins (⟨S²⟩ is 1.59 in ωB97M-V), so the pure doublet's gap may differ much."}}, "starts_relaxed": {"by the learned potential": 44, "by DFT": 6}, "in_ωB97X-D3(BJ)": {"parts": [{"part": "Ni", "count": 1, "Hirshfeld_charge_e": 0.45, "Hirshfeld_spin": 1.65}, {"part": "Cl", "count": 1, "distances_Å": {"Ni–Cl": 2.04}, "Hirshfeld_charge_e": -0.13, "Hirshfeld_spin": 0.24}, {"part": "Cl", "count": 1, "distances_Å": {"Ni–Cl": 2.114}, "Hirshfeld_charge_e": -0.24, "Hirshfeld_spin": 0.11}, {"part": "NMe3", "count": 1, "distances_Å": {"Ni–N": 5.392}, "Hirshfeld_charge_e": 0.92, "Hirshfeld_spin": 1.0}], "angles_degrees": {"Cl–Ni–Cl": [179], "Cl–Ni–N": [2, 177]}, "zero_point_energy_eV": 3.33, "atoms_Å": "Ni 0.000 0.000 0.000; Cl -0.890 0.037 1.836; Cl 0.908 -0.057 -1.908; C 1.183 0.465 -5.425; N 2.258 -0.334 -4.885; C 3.445 0.307 -4.372; C 2.119 -1.768 -4.801; H 0.804 1.121 -4.621; H 1.581 1.101 -6.233; H 0.378 -0.179 -5.797; H 3.527 0.075 -3.295; H 4.327 -0.113 -4.884; H 3.390 1.392 -4.521; H 3.038 -2.219 -4.409; H 1.270 -1.994 -4.132; H 1.885 -2.165 -5.803"}}, {"species": "NiCl2(NMe3)⁻", "spin": "doublet", "⟨S²⟩_in_ωB97M-V": 0.76, "spins_relaxed": ["doublet", "quartet"], "starts_relaxed": {"by the learned potential": 26, "by DFT": 4}, "in_ωB97X-D3(BJ)": {"parts": [{"part": "Ni", "count": 1, "Hirshfeld_charge_e": -0.06, "Hirshfeld_spin": 0.94}, {"part": "Cl", "count": 1, "distances_Å": {"Ni–Cl": 2.234}, "Hirshfeld_charge_e": -0.49, "Hirshfeld_spin": 0.02}, {"part": "Cl", "count": 1, "distances_Å": {"Ni–Cl": 2.257}, "Hirshfeld_charge_e": -0.48, "Hirshfeld_spin": 0.02}, {"part": "NMe3", "count": 1, "distances_Å": {"Ni–N": 2.133}, "Hirshfeld_charge_e": 0.02, "Hirshfeld_spin": 0.03}], "angles_degrees": {"Cl–Ni–Cl": [155], "Cl–Ni–N": [99, 106]}, "zero_point_energy_eV": 3.406, "atoms_Å": "Ni 0.000 0.000 0.000; Cl -1.956 0.980 -0.453; Cl 1.387 -1.760 0.267; C 0.704 2.881 0.338; N 1.362 1.581 0.441; C 2.459 1.474 -0.519; C 1.850 1.350 1.801; H 1.410 3.709 0.568; H -0.149 2.915 1.029; H 0.299 3.007 -0.675; H 3.243 2.240 -0.325; H 2.893 0.467 -0.455; H 2.066 1.617 -1.536; H 2.285 0.343 1.857; H 2.608 2.110 2.093; H 1.004 1.401 2.502"}}], "notes_on_the_results": {"doubts": ["In ωB97M-V, NiCl(NMe3) slid away from the electronic state that it started in.", "In B2GP-PLYP-D3(BJ), NiCl(NMe3)⁺ slid away from the electronic state that it started in.", "The methods disagree on the spin of NiCl2⁺: the quartet is lower in PBE0-D3(BJ) and r²SCAN-D4, by up to 0.57 eV. The relaxed NiCl2⁺ is taken as the doublet in every method.", "The methods disagree on the spin of NiCl2⁺: in CCSD(T) the quartet, at the neutral's structure, is 0.12 eV below the relaxed doublet that is given, in electronic energy.", "In ωB97M-V, NiCl2⁺ is a mixture of spins (⟨S²⟩ is 1.50, against 0.75 for a pure doublet), and no energy is corrected for that.", "In ωB97M-V, NiCl2(NMe3)⁺ at the neutral's structure is a mixture of spins (⟨S²⟩ is 1.15, against 0.75 for a pure doublet), and no energy is corrected for that."]}, "run_times": ["ωB97X-D3(BJ) relaxations of a neutral species, with its vibrations, and its single points in four functionals and with spin–orbit coupling, and its ions at that structure, its Hartree–Fock orbitals and its dipole in small fields, in PySCF, 2 runs (15 to 16 atoms): 1,869 to 2,592 s each on 8 vCPUs (AMD EPYC).", "search over the ions' shapes, conformers and spins, with the learned potential OrbMol-v2, 4 runs (3 to 16 atoms): 20 to 72 s each on 4 vCPUs (AMD EPYC, Intel Xeon).", "ωB97X-D3(BJ) relaxations of a cation, with its vibrations, and its single points in four functionals and with spin–orbit coupling, in PySCF, 2 runs (15 to 16 atoms): 1,406 to 2,057 s each on 8 vCPUs (AMD EPYC, Intel Xeon).", "ωB97X-D3(BJ) relaxations of an anion, with its vibrations, and its single points in four functionals and with spin–orbit coupling, in PySCF (16 atoms): 2,016 s on 8 vCPUs (Intel Xeon).", "search over shapes, conformers and spins, with the learned potential OrbMol-v2 (15 atoms): 37 s on 4 vCPUs (AMD EPYC).", "ωB97X-D3(BJ) relaxations of an anion, in PySCF (15 atoms): 1,401 s on 8 vCPUs (AMD EPYC).", "ωB97X-D3(BJ) relaxations of a neutral species, with its vibrations, and its single points in four functionals and with spin–orbit coupling, and its ions at that structure, its Hartree–Fock orbitals and its dipole in small fields, in PySCF, 3 runs (1 to 13 atoms): 20 to 566 s each on 4 vCPUs (AMD EPYC).", "ωB97X-D3(BJ) relaxations of a cation, with its vibrations, and its single points in four functionals and with spin–orbit coupling, in PySCF, 3 runs (1 to 13 atoms): 14 to 537 s each on 4 vCPUs (AMD EPYC).", "ωB97X-D3(BJ) relaxations of an anion, with its vibrations, and its single points in four functionals and with spin–orbit coupling, in PySCF, 2 runs (1 to 3 atoms): 13 to 558 s each on 4 vCPUs (AMD EPYC).", "ωB97X-D3(BJ) relaxations of an anion, in PySCF (13 atoms): 129 s on 4 vCPUs (AMD EPYC)."]}